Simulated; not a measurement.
{"material": "A free film of tetragonal (P4₂/nmc) ZrO2 with (001) faces, 6 layers of cations thick, at its crystal's own lattice, with 3 × (H2O taken up) on each face of the cell", "series": ["A free film of tetragonal (P4₂/nmc) ZrO2 with (001) faces, 6 layers of cations thick, at its crystal's own lattice, with both faces ended alike. What changes is the ending.", "A free film of a compound in the phase tetragonal (P4₂/nmc) with (001) faces, 6 layers of cations thick, at its crystal's own lattice, with 3 × (H2O taken up) on each face of the cell. What changes is the compound.", "A free film of ZrO2 with faces that come from the fluorite cube's {100}, 6 layers of cations thick, at its crystal's own lattice, with 3 × (H2O taken up) on each face of the cell. What changes is the phase and its face.", "A free film of tetragonal (P4₂/nmc) ZrO2 with (001) faces, 6 layers of cations thick, at its crystal's own lattice, with n × (H2O taken up) on each face of the cell. What changes is the number n."], "method": "Plane-wave PAW DFT in VASP 6.6.1, with static nuclei and a 600 eV cutoff, on a neutral periodic film of Zr12O30H12 with 14 Å of vacuum and a dipole correction. It was cut from the crystal's r²SCAN+rVV10 structure (indexed on a cell of 3.595, 3.595 and 5.204 Å at 90.0°, 90.0° and 90.0°), with a face of 5.084 × 5.084 Å at 90.0°. Energies are on a 2×2 k-mesh that is shifted off Γ. Levels are on a 2×2 one with Γ, which can miss a band's edge, and so are HSE06's energies, as differences from r²SCAN+rVV10's. One-shot HSE06 is HSE06's energy and levels on r²SCAN+rVV10's orbitals, without self-consistency. There is no vibrational energy, substrate or electrode. The learned potential PET-MAD, with an electrostatic term of ours, relaxed 633 arrangements of a face on 1 cut of the crystal, with the inside held, and then 86 whole films. It also relaxed 5 starts made from the forms that like films take at another thickness or strain, in a smaller cell or in a like compound. With steps from PET-MAD, r²SCAN+rVV10 relaxed 7 structures, and this is the lowest that keeps the phase. The others ended -0.39, -0.52, -0.57, -0.65, -0.69 and -0.89 eV from it. One that only DFT keeps may have little or no barrier against leaving its phase. No larger cell was searched, and no other phase unless this film or a like one fell into it. Every atom was free, with no symmetry. The other functionals' values are single points on that structure and on its crystal's. By our own marks, a film keeps its phase if at most a twentieth of its middle layers' bonds break, as few are new, and as vectors they lie within 0.3 Å of the crystal's on average, and keep 40% of the differences between their lengths. A bond that moves by over 1.2 Å counts as broken.", "known_errors": ["r²SCAN+rVV10's adsorption energies of water, with no vibrations, against 10 heats measured on oxides' powders: 39% off on average (our mark is 25%), and 10 are too large in size; the changes between them are 59% off (mark 50%), and 26 of 33 go the right way. This missed our marks.", "r²SCAN+rVV10's adsorption energies of water and ammonia, with no vibrations, against 6 from thermal desorption off single faces of TiO2 and MgO: 24% off on average (our mark is 25%), and 5 are too large in size; the changes between them are 40% off (mark 50%), and 6 of 6 go the right way. This met our marks.", "r²SCAN+rVV10's surface energies with water, against 7 measured on powders: 62% off on average (our mark is 25%), and 0 are too large in size; the changes between them are 92% off (mark 50%), and 13 of 17 go the right way. This missed our marks.", "The crystals' ionisation energies in HSE06, one-shot or self-consistent, against 9 from photoemission on oxides and GaN: 7% off on average (our mark is 10%), and 3 are too large in size; the changes between them are 71% off (mark 50%), and 24 of 27 go the right way. This missed our marks.", "A search with twice the effort, from another seed, found a lower form, by over 0.02 J/m², in 3 of 34 films with an ending or moved ions that keep their phase. The largest gain was 0.09 J/m², or 8% of their mean surface energy.", "The records give the forms so found, but a film with no such start may have missed as much.", "With hydrogen on the faces, the levels depend on which of several nearly tied arrangements is lowest. In 33 of our first 94 watered films with several forms, those within 0.1 eV of each other differed by over 0.5 eV in the vacuum's step, and by up to 1.9 eV, or 30% of an ionisation energy.", "In PBEsol, Quantum ESPRESSO's energies for each area differ from VASP's by 1.1% on average, in 82 of our bare films.", "On average over the 319 of our bare ZrO2 films that had both, one-shot HSE06 differs from self-consistent HSE06 by 0.2% in the energy for each area, +0.05 eV (+0.6%) in the ionisation energy and +0.12 eV (+2.4%) in the gap."], "doubts": ["Some of these results are doubtful; see the notes after them."], "thickness_at_the_crystal's_density_nm": 1.56, "r²SCAN+rVV10_phase": "Of the 48 bonds that its middle has as cut, it has broken 0, and it has made 0 new. As vectors they lie 0.02 Å from the crystal's, and have 99% of the differences between their lengths. The coordination there is 6.7. So it keeps its phase. It is only metastable, as another film that was found lies 0.89 eV a cell (74 meV per cation) lower in r²SCAN+rVV10, at the same lattice. Of the 48 bonds that that one's middle has as cut, it has broken 6, and it has made 0 new. As vectors they lie 0.57 Å from the crystal's, and have 155% of the differences between their lengths. The coordination there is 6.6. So it has left its phase, as it was cut. Of the compound's crystals that we calculated, each turned and strained to fit, the nearest to its middle is monoclinic (P2₁/c), with the atoms a root-mean-square 0.15 Å off, and the next is non-polar orthorhombic (Pbcn), at 0.31 Å. That is no close fit.", "energies": {"about": "The film's energy over that of its crystal and the gases, for the area of its two faces, so it's their mean. The cell takes up 6 H2O, as free molecules at 0 K.", "surface_energy_J_per_m2": {"r²SCAN+rVV10": -0.33, "r²SCAN": -0.294, "PBEsol": -0.425, "LDA": -0.929, "one-shot HSE06": -0.07, "HSE06": -0.081}, "the_compound's_usual_phase": "monoclinic (P2₁/c)", "the_film's_energy_over_that_phase's_crystal_and_the_gases_meV_per_cation": {"r²SCAN+rVV10": -27.9, "r²SCAN": 0.7, "PBEsol": -35.7, "LDA": -195.1, "one-shot HSE06": 77.7, "HSE06": 73.6}, "its_own_crystal's_part_of_that_meV_per_cation": {"r²SCAN+rVV10": 60.9, "r²SCAN": 79.8, "PBEsol": 78.7, "LDA": 54.7, "one-shot HSE06": 96.6, "HSE06": 95.3}, "coverage": "11.61 × (H2O taken up) per nm²", "energy_of_the_change_from_the_bare_film_eV": {"for": "each (H2O taken up)", "r²SCAN+rVV10": -1.064, "r²SCAN": -0.903, "PBEsol": -0.957, "LDA": -1.394, "one-shot HSE06": -0.72, "HSE06": -0.728, "methods_agree_on_the_sign": "yes"}}, "r²SCAN+rVV10_stress": {"about": "The film's stress beyond its crystal's, as the mean of its two faces. It's positive where a face would shrink, and x is along the cell's first axis.", "surface_stress_N_per_m": {"xx": -0.61, "yy": -0.61, "xy": -1.51}}, "levels_eV": {"the_top's_vacuum_over_the_bottom's": {"r²SCAN+rVV10": -0.01, "r²SCAN": -0.01, "PBEsol": -0.01, "LDA": -0.01, "HSE06": -0.01}, "about_the_edges": "Against the vacuum beside each face. The film's own edges are its last filled and first empty levels, wherever in the film they lie. The crystal's edges are those of the bulk, placed by the mean potential at the middle layers' cations, so they leave out surface states and confinement.", "the_film's_own_edges": {"r²SCAN+rVV10": {"top": {"ionisation_energy": 5.7, "electron_affinity": 1.16}, "bottom": {"ionisation_energy": 5.72, "electron_affinity": 1.17}, "gap": 4.55}, "one-shot HSE06": {"top": {"ionisation_energy": 6.46, "electron_affinity": 0.65}, "bottom": {"ionisation_energy": 6.48, "electron_affinity": 0.67}, "gap": 5.81}, "HSE06": {"top": {"ionisation_energy": 6.43, "electron_affinity": 0.85}, "bottom": {"ionisation_energy": 6.44, "electron_affinity": 0.86}, "gap": 5.57}}, "the_crystal's_edges": {"r²SCAN+rVV10": {"top": {"ionisation_energy": 5.82, "electron_affinity": 1.24}, "bottom": {"ionisation_energy": 5.83, "electron_affinity": 1.26}, "gap": 4.58}, "one-shot HSE06": {"top": {"ionisation_energy": 6.55, "electron_affinity": 0.74}, "bottom": {"ionisation_energy": 6.56, "electron_affinity": 0.75}, "gap": 5.8}, "HSE06": {"top": {"ionisation_energy": 6.53, "electron_affinity": 0.82}, "bottom": {"ionisation_energy": 6.54, "electron_affinity": 0.83}, "gap": 5.71}}, "change_in_the_crystal's_ionisation_energy_from_the_bare_film_as_the_faces'_mean": {"r²SCAN+rVV10": -2.29, "one-shot HSE06": -2.29, "HSE06": -2.32, "methods_agree_on_the_sign": "yes"}}, "r²SCAN+rVV10_structure": {"about": "Coordinations are Hoppe's effective ones, with their weighted bond lengths. An anion's charge is Bader's, with its hydrogens'. A face's anions are those down to 1.2 Å under its outer layer of cations.", "space_group_within_0.05_A": "P1", "its_cut_leaves_two_like_faces": true, "the_crystal": {"coordination": 6.7, "bond_A": 2.156, "bader_charge_e": 2.69, "anions": ["8 O on 4 cations at 2.23 Å, -1.34 e"]}, "layers_of_cations_from_the_top": {"coordination": [6.5, 6.7, 6.7, 6.7, 6.7, 6.5], "bond_A": [2.157, 2.156, 2.157, 2.157, 2.156, 2.157], "bader_charge_e": [2.68, 2.69, 2.69, 2.68, 2.69, 2.68]}, "spacings_between_them_A": [2.597, 2.601, 2.6, 2.602, 2.598], "their_changes_from_the_crystal's_percent": [-0.2, 0.0, -0.1, 0.0, -0.1], "each_face's_anions_and_any_foreign_ones_inside": {"top": ["1 O on 2 cations at 2.01 Å, -1.25 e", "2 O on 4 cations at 2.23 Å, -1.34 e", "2 OH on 2 cations at 2.26 Å, -0.70 e", "1 OH2 on 0 cations, -0.02 e", "1 OH2 on 2 cations at 2.47 Å, -0.02 e"], "bottom": ["1 O on 2 cations at 2.01 Å, -1.25 e", "2 O on 4 cations at 2.23 Å, -1.34 e", "2 OH on 2 cations at 2.26 Å, -0.70 e", "1 OH2 on 0 cations, -0.02 e", "1 OH2 on 2 cations at 2.47 Å, -0.02 e"]}, "cell_A": [[5.084, 0.0, 0.0], [0.0, 5.084, 0.0], [0.0, 0.0, 35.4]], "fractional_positions": {"H": "0.7991 0.3815 0.8022; 0.7620 0.3655 0.7585; 0.3379 0.2708 0.7523; 0.7237 0.7655 0.7477; 0.4856 0.0363 0.7290; 0.9753 0.4733 0.7120; 0.9722 0.9772 0.2881; 0.5353 0.4873 0.2710; 0.2643 0.7260 0.2523; 0.7699 0.3409 0.2478; 0.8623 0.7636 0.2416; 0.8741 0.7981 0.1978", "O": "0.6838 0.4350 0.7822; 0.3440 0.1895 0.7276; 0.6812 0.8403 0.7233; 0.8339 0.3339 0.7119; 0.1908 0.6922 0.7103; 0.2498 0.2472 0.6557; 0.7544 0.7521 0.6532; 0.7452 0.2512 0.6399; 0.2574 0.7490 0.6393; 0.2499 0.2535 0.5813; 0.7515 0.7498 0.5805; 0.7500 0.2503 0.5663; 0.2518 0.7536 0.5660; 0.2512 0.2506 0.5077; 0.7506 0.7517 0.5073; 0.2510 0.7504 0.4928; 0.7509 0.2517 0.4926; 0.2527 0.2524 0.4343; 0.7495 0.7508 0.4338; 0.2491 0.7524 0.4195; 0.7525 0.2508 0.4188; 0.2478 0.2591 0.3609; 0.7511 0.7466 0.3602; 0.2520 0.7561 0.3469; 0.7461 0.2516 0.3444; 0.1913 0.1931 0.2898; 0.8329 0.8358 0.2882; 0.3390 0.6835 0.2767; 0.6884 0.3459 0.2725; 0.9298 0.6842 0.2179", "Zr": "0.0022 0.9877 0.6843; 0.4924 0.5162 0.6830; 0.9967 0.4986 0.6107; 0.5026 0.0037 0.6098; 0.5003 0.5030 0.5368; 0.0004 0.0003 0.5368; 0.4999 0.0016 0.4635; 0.0016 0.5010 0.4633; 0.5035 0.5041 0.3903; 0.9983 0.9979 0.3894; 0.0152 0.4944 0.3172; 0.4867 0.0043 0.3158"}}, "notes_on_the_results": {"doubts": ["Any faces with which it leaves its phase are passed over, so its faces needn't be those that it has at other thicknesses.", "The bare film that its change counts from is only metastable, 0.03 J/m² over one that has left the phase, in r²SCAN+rVV10.", "No barrier towards the lower film was calculated, so this one may only rest on a shoulder on the way there.", "Some of its molecules are on no cation, and can turn at little cost, so its levels and the vacuum's step are those of just one of many nearly tied arrangements."]}, "run_times": ["a crystal's r²SCAN+rVV10 relaxation in VASP, with steps from PET-MAD, 10 runs (12 to 24 atoms): 274 to 1,537 s each on 16 vCPUs (AMD EPYC, Intel Xeon).", "a search of the faces with the learned potential PET-MAD, 5 runs (36 to 54 atoms): 118 to 646 s each on 16 vCPUs (AMD EPYC, Intel Xeon).", "a film's r²SCAN+rVV10 relaxation in VASP, with steps from PET-MAD, 9 runs (36 to 54 atoms): 521 to 1,225 s each on 16 vCPUs (AMD EPYC, Intel Xeon).", "relaxations with the learned potential PET-MAD, 6 runs (36 to 54 atoms): 35 to 87 s each on 8 vCPUs (AMD EPYC, Intel Xeon).", "a film's single points in VASP, in r²SCAN+rVV10, r²SCAN, PBEsol and the LDA, with Bader's charges by critic2, 2 runs (36 to 54 atoms): 641 to 1,058 s each on 16 vCPUs (AMD EPYC).", "a film's one-shot HSE06 single point in VASP, after one in r²SCAN+rVV10, 2 runs (36 to 54 atoms): 438 to 607 s each on 16 vCPUs (AMD EPYC, Intel Xeon).", "a film's HSE06 single point in VASP, after one in r²SCAN+rVV10, 2 runs (36 to 54 atoms): 2,101 to 3,499 s each on 32 vCPUs (AMD EPYC).", "a crystal's single points in VASP, in r²SCAN+rVV10, r²SCAN, PBEsol and the LDA, with Bader's charges by critic2 (12 atoms): 151 s on 8 vCPUs (AMD EPYC).", "a crystal's one-shot HSE06 single point in VASP, after one in r²SCAN+rVV10, 3 runs (12 atoms): 97 to 197 s each on 8 vCPUs (AMD EPYC).", "a crystal's HSE06 single point in VASP, after one in r²SCAN+rVV10 (12 atoms): 714 s on 16 vCPUs (AMD EPYC).", "a crystal's single points in VASP, in r²SCAN+rVV10, r²SCAN, PBEsol and the LDA, with Bader's charges by critic2, 2 runs (12 atoms): 155 to 179 s each on 16 vCPUs (AMD EPYC).", "a crystal's HSE06 single point in VASP, after one in r²SCAN+rVV10, 2 runs (12 atoms): 952 to 1,148 s each on 32 vCPUs (AMD EPYC).", "a molecule's r²SCAN+rVV10 relaxation in VASP, and its single points in the other functionals (3 atoms): 457 s on 16 vCPUs (AMD EPYC).", "a crystal's r²SCAN+rVV10 relaxation in VASP, with steps from PET-MAD, 2 runs (12 atoms): 330 to 446 s each on 8 vCPUs (Intel Xeon)."]}